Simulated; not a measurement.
{"formula": "K3Cu3Nb2Se8", "space_group": "C2/c", "property": "electric field gradients and quadrupole couplings", "method": {"name": "r²SCAN+rVV10", "program": "dft", "known_error": "In our tests on 74 crystals, 83 quadrupole couplings of various elements lay typically 10% from the measured ones, and within 25% four times in five, though small ones can be far off."}, "notes": ["The gradients are for atoms at rest. Vzz is the tensor's principal value of largest size. A coupling is the size of eQVzz/h, for the isotope's tabulated quadrupole moment Q (Stone, IAEA, INDC(NDS)-0833, 2021). A site's number counts its element's sites in the structure's order.", "The remaining notes are on the crystal's structure and ground state.", "r²SCAN+rVV10 puts Cu's and Ag's filled d levels too high, so such a compound's gap is typically 0.6 to 1.1 eV too narrow, and can close."], "caution": "Some of these results are doubtful; see the notes after them.", "structure": {"cell": {"a": 24.044, "b": 5.671, "c": 14.856, "beta": 122.11}, "sites": [["K", "4a", 0, 0, 0], ["K", "8f", 0.1861, 0.4775, 0.0885], ["Cu", "4e", 0, 0.7375, 0.25], ["Cu", "8f", 0.1236, 0.2316, 0.28], ["Nb", "8f", 0.1267, 0.2689, 0.7807], ["Se", "8f", 0.0338, 0.4886, 0.154], ["Se", "8f", 0.093, 0.0251, 0.8786], ["Se", "8f", 0.1595, 0.0152, 0.686], ["Se", "8f", 0.2163, 0.479, 0.3973]], "relaxed_in": "r²SCAN+rVV10", "starting_structure": "a calculated one from the Materials Project"}, "values": {"sites": {"K1": {"Vzz_1e21_V_per_m2": -1.33, "asymmetry": 0.36, "isotope": "39K", "quadrupole_coupling_size_MHz": 1.93, "highest_NQR_line_MHz": 0.987}, "K2": {"Vzz_1e21_V_per_m2": 0.84, "asymmetry": 0.72, "isotope": "39K", "quadrupole_coupling_size_MHz": 1.23, "highest_NQR_line_MHz": 0.665}, "Cu1": {"Vzz_1e21_V_per_m2": 1.21, "asymmetry": 0.83, "Vzz_axis": "at 48° to its shortest bond (to Se)", "isotope": "63Cu", "quadrupole_coupling_size_MHz": 6.43, "highest_NQR_line_MHz": 3.56}, "Cu2": {"Vzz_1e21_V_per_m2": -1.48, "asymmetry": 0.46, "Vzz_axis": "at 40° to its shortest bond (to Se)", "isotope": "63Cu", "quadrupole_coupling_size_MHz": 7.88, "highest_NQR_line_MHz": 4.07}, "Nb": {"Vzz_1e21_V_per_m2": -3.39, "asymmetry": 0.97, "isotope": "93Nb", "quadrupole_coupling_size_MHz": 26.2, "highest_NQR_line_MHz": 4.02}, "Se1": {"Vzz_1e21_V_per_m2": 8.28, "asymmetry": 0.65}, "Se2": {"Vzz_1e21_V_per_m2": 8.74, "asymmetry": 0.62}, "Se3": {"Vzz_1e21_V_per_m2": 10.1, "asymmetry": 0.4}, "Se4": {"Vzz_1e21_V_per_m2": 10.5, "asymmetry": 0.14}}}, "ground_state": {"method": "r²SCAN+rVV10", "program": "dft", "energy_above_hull_meV_per_atom": 0, "magnetic_order": "none"}, "notes_on_the_results": {"notes": ["By Löwdin's projections, Cu1's d orbitals hold 9.74 electrons, and dxy + dx²−y² − (dxz + dyz)/2 − dz² is −0.01, with z along the axis of Vzz; Cu2's d orbitals hold 9.74 electrons, and dxy + dx²−y² − (dxz + dyz)/2 − dz² is +0.03, with z along the axis of Vzz. These counts move charge from anions to cations, so they compare only between sites with like neighbours, and to about 0.03 electron. A positive imbalance makes Vzz more positive, but uneven p orbitals, which aren't counted, often outweigh it.", "Where the asymmetry is near 1, Vzz's sign and axis say little."]}, "run_times": {"this_property": ["r²SCAN+rVV10 single point with electric field gradients (32 atoms, 54 k-points): 59 s on 16 vCPUs (AMD EPYC).", "r²SCAN+rVV10 single point (32 atoms, 54 k-points): 66 s on 16 vCPUs (AMD EPYC).", "Together these used 33 vCPU-minutes."]}}